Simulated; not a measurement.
{"material": "amorphous In₀.₆Nb₀.₄O₁.₉ on 4H-SiC", "family": "amorphous insulators on GaN and silicon carbide", "design": {"channel": "4H-SiC", "host": "In", "guest": "Nb", "share": 0.4, "nitrogen": 0}, "what": "one periodic stack of amorphous In₀.₆Nb₀.₄O₁.₉ and 4H-SiC(0001), with two interfaces", "formula": "In20Nb14C120H24O77Si120", "method": "Quenched from the melt with the learned potential PET-MAD, and partly relaxed in r²SCAN with the channel's inner planes held. The barriers use this stack's line-up, HSE06 edges for the channel, and dielectric-dependent PBE0 edges for the vibrating glass. The channel is two mirrored halves, whose backs are capped with hydrogen and face each other across a gap.", "check_against_measurements": {"summary": "Barriers for holes were compared with 18 photoemission values from three groups, mostly of simple oxides on GaN. A change of insulator within one group's values was 0.63 eV off, against 1.03 eV for predicting no change, but among the metal oxides alone it was hardly better than predicting no change. Barriers for electrons failed the same check (1.6 eV off, no better than no change), and oxynitrides, the interface's own dipole and the other properties are unchecked.", "properties": {"barrier for holes": {"bar": "missed, with an error in a change of 0.63 eV, where 0.5 was allowed and predicting no change gives 1.03", "least_change_taken_as_resolved": "0.65 eV"}}, "failed": {"barrier for electrons": "an error in a change of 1.63 eV, against a bar of 0.50 and 1.60 for predicting no change"}}, "known_limit": "Against 12 measured cases on GaN and SiC, ten of this method's conduction edges were within about 0.8 eV, as often high as low. MgO's was about 3 eV too low, and that of an oxide of Al and Ti 1.5 eV too high. So a change in the barrier for electrons between insulators was no better than predicting none.", "caveats": ["By our own rule, a cell is partly crystallised if its cations' strongest Bragg peak is over half a perfect crystal's. Glassy ones have 0.15 to 0.4 of it, and some lie between.", "The hybrid's gaps of these glasses can miss those of real films by about 2 eV either way. Silica's is 9.9 eV against a measured 8.9 (Afanas'ev and Stesmans, 2000), and MgO's barriers on GaN are 2.3 eV for holes and 0.1 for electrons, against a measured 1.2 and 2.8 (Supardan and colleagues, 2019)."], "quench_ps": 13.8, "partly_crystallised": false, "strongest_bragg_peak_of_the_cations": 0.269, "barriers_ev": {"electrons": -0.932, "holes": 2.124}, "r2scan_gap_at_one_k_point_ev": 1.695, "largest_force_left_ev_angstrom": 0.055, "structure_from_learned_potential": {"lattice_angstrom": [[9.228, 5.328, 0.0], [-9.228, 5.328, 0.0], [0.0, 0.0, 46.426]], "sites_fractional": [["Si", 0.0018, 0.5067, 0.5922], ["Si", 0.1654, 0.836, 0.5909], ["Si", 0.9985, 0.0008, 0.5885], ["Si", 0.1675, 0.335, 0.5897], ["Si", 0.3349, 0.6677, 0.5901], ["Si", 0.3322, 0.1671, 0.5911], ["Si", 0.5039, 0.5052, 0.5909], ["Si", 0.6636, 0.835, 0.5902], ["Si", 0.4971, 0.9974, 0.5895], ["Si", 0.6646, 0.3344, 0.5915], ["Si", 0.8338, 0.6732, 0.5901], ["Si", 0.8327, 0.1688, 0.5903], ["C", 0.1674, 0.6694, 0.5776], ["C", 0.3325, 0.0015, 0.577], ["C", 0.1669, 0.1681, 0.5765], ["C", 0.3344, 0.5011, 0.5768], ["C", 0.4986, 0.8334, 0.5759], ["C", 0.4986, 0.3346, 0.5777], ["C", 0.6673, 0.6705, 0.5763], ["C", 0.8317, 0.0018, 0.5768], ["C", 0.6652, 0.1671, 0.5771], ["C", 0.8335, 0.5032, 0.5783], ["C", 0.0006, 0.8355, 0.5759], ["C", 0.9999, 0.3373, 0.5777], ["Si", 0.1665, 0.667, 0.5366], ["Si", 0.3331, 0.0003, 0.5363], ["Si", 0.1672, 0.167, 0.536], ["Si", 0.3337, 0.5002, 0.5362], ["Si", 0.4997, 0.8331, 0.5358], ["Si", 0.4995, 0.3334, 0.5367], ["Si", 0.6667, 0.6672, 0.536], ["Si", 0.8327, 0.0001, 0.536], ["Si", 0.6663, 0.1668, 0.5363], ["Si", 0.8334, 0.5005, 0.5368], ["Si", 0.0001, 0.8334, 0.5358], ["Si", 0.9998, 0.3344, 0.5365], ["C", 0.1667, 0.5, 0.5226], ["C", 0.3333, 0.8333, 0.5226], ["C", 0.1667, 1.0, 0.5226], ["C", 0.3333, 0.3333, 0.5226], ["C", 0.5, 0.6667, 0.5226], ["C", 0.5, 0.1667, 0.5226], ["C", 0.6667, 0.5, 0.5226], ["C", 0.8333, 0.8333, 0.5226], ["C", 0.6667, 1.0, 0.5226], ["C", 0.8333, 0.3333, 0.5226], ["C", 0.0, 0.6667, 0.5226], ["C", 0.0, 0.1667, 0.5226], ["Si", 0.1667, 0.5, 0.4818], ["Si", 0.3333, 0.8333, 0.4818], ["Si", 0.1667, 1.0, 0.4818], ["Si", 0.3333, 0.3333, 0.4818], ["Si", 0.5, 0.6667, 0.4818], ["Si", 0.5, 0.1667, 0.4818], ["Si", 0.6667, 0.5, 0.4818], ["Si", 0.8333, 0.8333, 0.4818], ["Si", 0.6667, 1.0, 0.4818], ["Si", 0.8333, 0.3333, 0.4818], ["Si", 0.0, 0.6667, 0.4818], ["Si", 0.0, 0.1667, 0.4818], ["C", 0.1667, 0.6667, 0.4682], ["C", 0.3333, 0.0, 0.4682], ["C", 0.1667, 0.1667, 0.4682], ["C", 0.3333, 0.5, 0.4682], ["C", 0.5, 0.8333, 0.4682], ["C", 0.5, 0.3333, 0.4682], ["C", 0.6667, 0.6667, 0.4682], ["C", 0.8333, 0.0, 0.4682], ["C", 0.6667, 0.1667, 0.4682], ["C", 0.8333, 0.5, 0.4682], ["C", 0.0, 0.8333, 0.4682], ["C", 0.0, 0.3333, 0.4682], ["Si", 0.1667, 0.6667, 0.4276], ["Si", 0.3333, 0.0, 0.4276], ["Si", 0.1667, 0.1667, 0.4276], ["Si", 0.3333, 0.5, 0.4276], ["Si", 0.5, 0.8333, 0.4276], ["Si", 0.5, 0.3333, 0.4276], ["Si", 0.6667, 0.6667, 0.4276], ["Si", 0.8333, 0.0, 0.4276], ["Si", 0.6667, 0.1667, 0.4276], ["Si", 0.8333, 0.5, 0.4276], ["Si", 0.0, 0.8333, 0.4276], ["Si", 0.0, 0.3333, 0.4276], ["C", 1.0, 0.5, 0.4141], ["C", 0.1667, 0.8333, 0.4141], ["C", 0.0, 0.0, 0.4141], ["C", 0.1667, 0.3333, 0.4141], ["C", 0.3333, 0.6667, 0.4141], ["C", 0.3333, 0.1667, 0.4141], ["C", 0.5, 0.5, 0.4141], ["C", 0.6667, 0.8333, 0.4141], ["C", 0.5, 1.0, 0.4141], ["C", 0.6667, 0.3333, 0.4141], ["C", 0.8333, 0.6667, 0.4141], ["C", 0.8333, 0.1667, 0.4141], ["Si", 1.0, 0.5, 0.3733], ["Si", 0.1667, 0.8333, 0.3733], ["Si", 0.0, 0.0, 0.3733], ["Si", 0.1667, 0.3333, 0.3733], ["Si", 0.3333, 0.6667, 0.3733], ["Si", 0.3333, 0.1667, 0.3733], ["Si", 0.5, 0.5, 0.3733], ["Si", 0.6667, 0.8333, 0.3733], ["Si", 0.5, 1.0, 0.3733], ["Si", 0.6667, 0.3333, 0.3733], ["Si", 0.8333, 0.6667, 0.3733], ["Si", 0.8333, 0.1667, 0.3733], ["C", 0.1667, 0.6667, 0.3598], ["C", 0.3333, 0.0, 0.3598], ["C", 0.1667, 0.1667, 0.3598], ["C", 0.3333, 0.5, 0.3598], ["C", 0.5, 0.8333, 0.3598], ["C", 0.5, 0.3333, 0.3598], ["C", 0.6667, 0.6667, 0.3598], ["C", 0.8333, 0.0, 0.3598], ["C", 0.6667, 0.1667, 0.3598], ["C", 0.8333, 0.5, 0.3598], ["C", 0.0, 0.8333, 0.3598], ["C", 0.0, 0.3333, 0.3598], ["H", 0.1667, 0.6667, 0.3367], ["H", 0.3333, 0.0, 0.3367], ["H", 0.1667, 0.1667, 0.3367], ["H", 0.3333, 0.5, 0.3367], ["H", 0.5, 0.8333, 0.3367], ["H", 0.5, 0.3333, 0.3367], ["H", 0.6667, 0.6667, 0.3367], ["H", 0.8333, 0.0, 0.3367], ["H", 0.6667, 0.1667, 0.3367], ["H", 0.8333, 0.5, 0.3367], ["H", 0.0, 0.8333, 0.3367], ["H", 0.0, 0.3333, 0.3367], ["Si", 0.0002, 0.5005, 0.9996], ["Si", 0.165, 0.8354, 0.0003], ["Si", 0.9992, 0.0017, 0.9997], ["Si", 0.1703, 0.3347, 0.9995], ["Si", 0.3352, 0.6684, 0.001], ["Si", 0.3331, 0.1707, 0.9986], ["Si", 0.5016, 0.5015, 0.0008], ["Si", 0.6687, 0.8393, 0.0007], ["Si", 0.5025, 0.0024, 0.9998], ["Si", 0.6689, 0.3359, 0.9987], ["Si", 0.8361, 0.6694, 0.9995], ["Si", 0.8329, 0.167, 0.0002], ["C", 0.1669, 0.6681, 0.0131], ["C", 0.3348, 0.0031, 0.0124], ["C", 0.1672, 0.1682, 0.0135], ["C", 0.3346, 0.5014, 0.0139], ["C", 0.5008, 0.836, 0.0142], ["C", 0.5007, 0.3344, 0.0131], ["C", 0.6678, 0.67, 0.0131], ["C", 0.8343, 0.0027, 0.014], ["C", 0.6674, 0.1686, 0.0133], ["C", 0.8351, 0.5015, 0.0134], ["C", 0.0006, 0.8357, 0.0138], ["C", 0.0016, 0.3339, 0.0125], ["Si", 0.1663, 0.6669, 0.054], ["Si", 0.3337, 0.001, 0.0537], ["Si", 0.1669, 0.1669, 0.0539], ["Si", 0.3336, 0.4999, 0.0543], ["Si", 0.5002, 0.834, 0.0544], ["Si", 0.5, 0.3332, 0.0538], ["Si", 0.6669, 0.6672, 0.054], ["Si", 0.8336, 0.0005, 0.0543], ["Si", 0.6666, 0.167, 0.054], ["Si", 0.8336, 0.5002, 0.0538], ["Si", 0.0001, 0.8337, 0.0541], ["Si", 0.0002, 0.3332, 0.0538], ["C", 0.1667, 0.5, 0.0677], ["C", 0.3333, 0.8333, 0.0677], ["C", 0.1667, 1.0, 0.0677], ["C", 0.3333, 0.3333, 0.0677], ["C", 0.5, 0.6667, 0.0677], ["C", 0.5, 0.1667, 0.0677], ["C", 0.6667, 0.5, 0.0677], ["C", 0.8333, 0.8333, 0.0677], ["C", 0.6667, 1.0, 0.0677], ["C", 0.8333, 0.3333, 0.0677], ["C", 0.0, 0.6667, 0.0677], ["C", 0.0, 0.1667, 0.0677], ["Si", 0.1667, 0.5, 0.1085], ["Si", 0.3333, 0.8333, 0.1085], ["Si", 0.1667, 1.0, 0.1085], ["Si", 0.3333, 0.3333, 0.1085], ["Si", 0.5, 0.6667, 0.1085], ["Si", 0.5, 0.1667, 0.1085], ["Si", 0.6667, 0.5, 0.1085], ["Si", 0.8333, 0.8333, 0.1085], ["Si", 0.6667, 1.0, 0.1085], ["Si", 0.8333, 0.3333, 0.1085], ["Si", 0.0, 0.6667, 0.1085], ["Si", 0.0, 0.1667, 0.1085], ["C", 0.1667, 0.6667, 0.1221], ["C", 0.3333, 0.0, 0.1221], ["C", 0.1667, 0.1667, 0.1221], ["C", 0.3333, 0.5, 0.1221], ["C", 0.5, 0.8333, 0.1221], ["C", 0.5, 0.3333, 0.1221], ["C", 0.6667, 0.6667, 0.1221], ["C", 0.8333, 0.0, 0.1221], ["C", 0.6667, 0.1667, 0.1221], ["C", 0.8333, 0.5, 0.1221], ["C", 0.0, 0.8333, 0.1221], ["C", 0.0, 0.3333, 0.1221], ["Si", 0.1667, 0.6667, 0.1627], ["Si", 0.3333, 0.0, 0.1627], ["Si", 0.1667, 0.1667, 0.1627], ["Si", 0.3333, 0.5, 0.1627], ["Si", 0.5, 0.8333, 0.1627], ["Si", 0.5, 0.3333, 0.1627], ["Si", 0.6667, 0.6667, 0.1627], ["Si", 0.8333, 0.0, 0.1627], ["Si", 0.6667, 0.1667, 0.1627], ["Si", 0.8333, 0.5, 0.1627], ["Si", 0.0, 0.8333, 0.1627], ["Si", 0.0, 0.3333, 0.1627], ["C", 1.0, 0.5, 0.1761], ["C", 0.1667, 0.8333, 0.1761], ["C", 0.0, 0.0, 0.1761], ["C", 0.1667, 0.3333, 0.1761], ["C", 0.3333, 0.6667, 0.1761], ["C", 0.3333, 0.1667, 0.1761], ["C", 0.5, 0.5, 0.1761], ["C", 0.6667, 0.8333, 0.1761], ["C", 0.5, 1.0, 0.1761], ["C", 0.6667, 0.3333, 0.1761], ["C", 0.8333, 0.6667, 0.1761], ["C", 0.8333, 0.1667, 0.1761], ["Si", 1.0, 0.5, 0.2169], ["Si", 0.1667, 0.8333, 0.2169], ["Si", 0.0, 0.0, 0.2169], ["Si", 0.1667, 0.3333, 0.2169], ["Si", 0.3333, 0.6667, 0.2169], ["Si", 0.3333, 0.1667, 0.2169], ["Si", 0.5, 0.5, 0.2169], ["Si", 0.6667, 0.8333, 0.2169], ["Si", 0.5, 1.0, 0.2169], ["Si", 0.6667, 0.3333, 0.2169], ["Si", 0.8333, 0.6667, 0.2169], ["Si", 0.8333, 0.1667, 0.2169], ["C", 0.1667, 0.6667, 0.2305], ["C", 0.3333, 0.0, 0.2305], ["C", 0.1667, 0.1667, 0.2305], ["C", 0.3333, 0.5, 0.2305], ["C", 0.5, 0.8333, 0.2305], ["C", 0.5, 0.3333, 0.2305], ["C", 0.6667, 0.6667, 0.2305], ["C", 0.8333, 0.0, 0.2305], ["C", 0.6667, 0.1667, 0.2305], ["C", 0.8333, 0.5, 0.2305], ["C", 0.0, 0.8333, 0.2305], ["C", 0.0, 0.3333, 0.2305], ["H", 0.1667, 0.6667, 0.2536], ["H", 0.3333, 0.0, 0.2536], ["H", 0.1667, 0.1667, 0.2536], ["H", 0.3333, 0.5, 0.2536], ["H", 0.5, 0.8333, 0.2536], ["H", 0.5, 0.3333, 0.2536], ["H", 0.6667, 0.6667, 0.2536], ["H", 0.8333, 0.0, 0.2536], ["H", 0.6667, 0.1667, 0.2536], ["H", 0.8333, 0.5, 0.2536], ["H", 0.0, 0.8333, 0.2536], ["H", 0.0, 0.3333, 0.2536], ["Nb", 0.0076, 0.487, 0.9232], ["O", 0.1897, 0.3429, 0.9643], ["O", 0.6584, 0.3291, 0.6263], ["O", 0.5885, 0.9985, 0.6771], ["Nb", 0.6836, 0.0257, 0.9368], ["O", 0.1684, 0.3349, 0.6251], ["O", 0.7588, 0.8765, 0.8147], ["O", 0.4063, 0.1349, 0.862], ["In", 0.7025, 0.5108, 0.9381], ["Nb", 0.1451, 0.0337, 0.6508], ["Nb", 0.8311, 0.8394, 0.889], ["O", 0.6966, 0.6975, 0.9153], ["O", 0.763, 0.2228, 0.7365], ["In", 0.6937, 0.7737, 0.774], ["In", 0.9799, 0.9789, 0.7131], ["O", 0.4957, 0.8353, 0.9164], ["O", 0.4134, 0.547, 0.8547], ["O", 0.438, 0.241, 0.7859], ["Nb", 0.7294, 0.7362, 0.6543], ["O", 0.9679, 0.5675, 0.6979], ["O", 0.013, 0.8641, 0.8992], ["O", 0.6661, 0.8562, 0.9652], ["O", 0.4513, 0.9653, 0.8111], ["O", 0.8029, 0.9482, 0.7468], ["In", 0.6528, 0.1704, 0.6501], ["O", 0.3505, 0.5127, 0.9146], ["O", 0.9842, 0.3227, 0.9059], ["O", 0.1972, 0.1859, 0.9128], ["O", 0.1882, 0.0797, 0.7373], ["O", 0.5087, 0.9966, 0.9639], ["O", 0.8395, 0.6725, 0.965], ["O", 0.7137, 0.3406, 0.8075], ["In", 0.3191, 0.8236, 0.9402], ["O", 0.1639, 0.4538, 0.6783], ["O", 0.3423, 0.6717, 0.9658], ["O", 0.8212, 0.2975, 0.6791], ["O", 0.8323, 0.1737, 0.626], ["O", 0.6122, 0.5477, 0.8083], ["O", 0.0272, 0.5903, 0.8079], ["In", 0.2125, 0.9193, 0.8723], ["O", 0.9988, 0.1839, 0.727], ["O", 0.1189, 0.1479, 0.6776], ["In", 0.3463, 0.4897, 0.6516], ["In", 0.229, 0.7915, 0.8126], ["O", 0.3143, 0.1507, 0.6269], ["O", 0.8153, 0.1526, 0.9645], ["O", 0.7974, 0.9914, 0.9097], ["Nb", 0.918, 0.3934, 0.809], ["O", 0.9245, 0.0151, 0.8616], ["O", 0.9624, 0.3381, 0.8423], ["O", 0.2691, 0.7693, 0.856], ["Nb", 0.9872, 0.7126, 0.7607], ["O", 0.3035, 0.7714, 0.6747], ["O", 0.9541, 0.7872, 0.7289], ["In", 0.9773, 0.9534, 0.8208], ["O", 0.1824, 0.8006, 0.7694], ["O", 0.4949, 0.9845, 0.6249], ["O", 0.6338, 0.3724, 0.7166], ["In", 0.1946, 0.3304, 0.7095], ["O", 0.9996, 0.0001, 0.624], ["In", 0.8712, 0.1723, 0.8741], ["Nb", 0.2515, 0.1989, 0.7681], ["O", 0.0939, 0.1287, 0.793], ["O", 0.7597, 0.713, 0.8579], ["O", 0.6812, 0.1151, 0.8485], ["O", 0.8553, 0.5019, 0.7554], ["O", 0.6726, 0.3384, 0.9642], ["O", 0.8435, 0.8921, 0.6765], ["Nb", 0.4736, 0.8313, 0.657], ["O", 0.7357, 0.0789, 0.7909], ["O", 0.5074, 0.7408, 0.8035], ["O", 0.3842, 0.3945, 0.6877], ["O", 0.8359, 0.6979, 0.625], ["O", 0.1088, 0.8907, 0.6768], ["In", 0.0897, 0.6912, 0.6619], ["O", 0.5032, 0.3641, 0.9177], ["O", 0.3458, 0.6699, 0.6254], ["O", 0.0064, 0.4955, 0.964], ["In", 0.5197, 0.6779, 0.9402], ["O", 0.3219, 0.1762, 0.9632], ["Nb", 0.5784, 0.6587, 0.8341], ["O", 0.6539, 0.8355, 0.6256], ["In", 0.9976, 0.3332, 0.6511], ["O", 0.7181, 0.593, 0.6773], ["O", 0.0114, 0.5156, 0.6283], ["O", 0.5309, 0.6972, 0.6728], ["In", 0.4907, 0.1803, 0.903], ["O", 0.5006, 0.5004, 0.9648], ["In", 0.1328, 0.9922, 0.9383], ["Nb", 0.815, 0.3992, 0.7128], ["O", 0.9904, 0.0015, 0.9651], ["O", 0.1421, 0.9171, 0.8313], ["In", 0.5657, 0.5256, 0.7088], ["O", 0.6195, 0.5888, 0.75], ["O", 0.2923, 0.3706, 0.751], ["O", 0.6606, 0.1499, 0.9125], ["O", 0.9852, 0.3253, 0.7785], ["In", 0.6404, 0.4336, 0.7745], ["Nb", 0.8562, 0.1489, 0.7572], ["In", 0.3645, 0.6784, 0.881], ["O", 0.8592, 0.5084, 0.9107], ["In", 0.5124, 0.1788, 0.8238], ["O", 0.157, 0.8435, 0.6259], ["Nb", 0.6191, 0.9544, 0.8235], ["Nb", 0.3162, 0.3414, 0.9341], ["O", 0.9023, 0.777, 0.7872], ["O", 0.5827, 0.8323, 0.8574], ["O", 0.3033, 0.9805, 0.9138], ["O", 0.1638, 0.8391, 0.9647], ["O", 0.5182, 0.5234, 0.6257], ["O", 0.1827, 0.6503, 0.9106]]}, "structure_after_r2scan": {"lattice_angstrom": [[9.228, 5.328, 0.0], [-9.228, 5.328, 0.0], [0.0, 0.0, 46.426]], "sites_fractional": [["Si", 0.0011, 0.5035, 0.5924], ["Si", 0.1653, 0.8333, 0.5902], ["Si", 0.9986, 0.999, 0.5881], ["Si", 0.1676, 0.3327, 0.5895], ["Si", 0.3347, 0.6648, 0.59], ["Si", 0.3326, 0.1644, 0.59], ["Si", 0.5033, 0.5021, 0.5906], ["Si", 0.6636, 0.8318, 0.5905], ["Si", 0.4965, 0.9939, 0.5894], ["Si", 0.6639, 0.3313, 0.5917], ["Si", 0.8324, 0.67, 0.5901], ["Si", 0.8314, 0.1654, 0.5899], ["C", 0.1667, 0.6666, 0.5778], ["C", 0.3325, 0.9987, 0.5766], ["C", 0.1668, 0.1662, 0.5763], ["C", 0.334, 0.4986, 0.5766], ["C", 0.4989, 0.8309, 0.576], ["C", 0.4989, 0.3325, 0.5775], ["C", 0.6668, 0.6679, 0.5763], ["C", 0.8314, 0.9992, 0.5769], ["C", 0.6643, 0.1645, 0.5771], ["C", 0.8331, 0.5007, 0.5786], ["C", 0.9998, 0.833, 0.576], ["C", 0.9994, 0.3348, 0.5778], ["Si", 0.1663, 0.6665, 0.5365], ["Si", 0.3331, 0.9997, 0.536], ["Si", 0.1671, 0.1668, 0.5358], ["Si", 0.3337, 0.4998, 0.5361], ["Si", 0.4999, 0.8327, 0.5358], ["Si", 0.4996, 0.3331, 0.5365], ["Si", 0.6665, 0.6669, 0.536], ["Si", 0.8325, 0.9994, 0.536], ["Si", 0.666, 0.1662, 0.5363], ["Si", 0.8334, 0.5, 0.5369], ["Si", 0.9999, 0.8329, 0.5357], ["Si", 0.9998, 0.3341, 0.5365], ["C", 0.1667, 0.5, 0.5226], ["C", 0.3333, 0.8333, 0.5226], ["C", 0.1667, 1.0, 0.5226], ["C", 0.3333, 0.3333, 0.5226], ["C", 0.5, 0.6667, 0.5226], ["C", 0.5, 0.1667, 0.5226], ["C", 0.6667, 0.5, 0.5226], ["C", 0.8333, 0.8333, 0.5226], ["C", 0.6667, 1.0, 0.5226], ["C", 0.8333, 0.3333, 0.5226], ["C", 0.0, 0.6667, 0.5226], ["C", 0.0, 0.1667, 0.5226], ["Si", 0.1667, 0.5, 0.4818], ["Si", 0.3333, 0.8333, 0.4818], ["Si", 0.1667, 1.0, 0.4818], ["Si", 0.3333, 0.3333, 0.4818], ["Si", 0.5, 0.6667, 0.4818], ["Si", 0.5, 0.1667, 0.4818], ["Si", 0.6667, 0.5, 0.4818], ["Si", 0.8333, 0.8333, 0.4818], ["Si", 0.6667, 1.0, 0.4818], ["Si", 0.8333, 0.3333, 0.4818], ["Si", 0.0, 0.6667, 0.4818], ["Si", 0.0, 0.1667, 0.4818], ["C", 0.1667, 0.6667, 0.4682], ["C", 0.3333, 0.0, 0.4682], ["C", 0.1667, 0.1667, 0.4682], ["C", 0.3333, 0.5, 0.4682], ["C", 0.5, 0.8333, 0.4682], ["C", 0.5, 0.3333, 0.4682], ["C", 0.6667, 0.6667, 0.4682], ["C", 0.8333, 0.0, 0.4682], ["C", 0.6667, 0.1667, 0.4682], ["C", 0.8333, 0.5, 0.4682], ["C", 0.0, 0.8333, 0.4682], ["C", 0.0, 0.3333, 0.4682], ["Si", 0.1667, 0.6667, 0.4276], ["Si", 0.3333, 0.0, 0.4276], ["Si", 0.1667, 0.1667, 0.4276], ["Si", 0.3333, 0.5, 0.4276], ["Si", 0.5, 0.8333, 0.4276], ["Si", 0.5, 0.3333, 0.4276], ["Si", 0.6667, 0.6667, 0.4276], ["Si", 0.8333, 0.0, 0.4276], ["Si", 0.6667, 0.1667, 0.4276], ["Si", 0.8333, 0.5, 0.4276], ["Si", 0.0, 0.8333, 0.4276], ["Si", 0.0, 0.3333, 0.4276], ["C", 1.0, 0.5, 0.4141], ["C", 0.1667, 0.8333, 0.4141], ["C", 0.0, 0.0, 0.4141], ["C", 0.1667, 0.3333, 0.4141], ["C", 0.3333, 0.6667, 0.4141], ["C", 0.3333, 0.1667, 0.4141], ["C", 0.5, 0.5, 0.4141], ["C", 0.6667, 0.8333, 0.4141], ["C", 0.5, 1.0, 0.4141], ["C", 0.6667, 0.3333, 0.4141], ["C", 0.8333, 0.6667, 0.4141], ["C", 0.8333, 0.1667, 0.4141], ["Si", 1.0, 0.5, 0.3733], ["Si", 0.1667, 0.8333, 0.3733], ["Si", 0.0, 0.0, 0.3733], ["Si", 0.1667, 0.3333, 0.3733], ["Si", 0.3333, 0.6667, 0.3733], ["Si", 0.3333, 0.1667, 0.3733], ["Si", 0.5, 0.5, 0.3733], ["Si", 0.6667, 0.8333, 0.3733], ["Si", 0.5, 1.0, 0.3733], ["Si", 0.6667, 0.3333, 0.3733], ["Si", 0.8333, 0.6667, 0.3733], ["Si", 0.8333, 0.1667, 0.3733], ["C", 0.1667, 0.6667, 0.3598], ["C", 0.3333, 0.0, 0.3598], ["C", 0.1667, 0.1667, 0.3598], ["C", 0.3333, 0.5, 0.3598], ["C", 0.5, 0.8333, 0.3598], ["C", 0.5, 0.3333, 0.3598], ["C", 0.6667, 0.6667, 0.3598], ["C", 0.8333, 0.0, 0.3598], ["C", 0.6667, 0.1667, 0.3598], ["C", 0.8333, 0.5, 0.3598], ["C", 0.0, 0.8333, 0.3598], ["C", 0.0, 0.3333, 0.3598], ["H", 0.1667, 0.6667, 0.3367], ["H", 0.3333, 0.0, 0.3367], ["H", 0.1667, 0.1667, 0.3367], ["H", 0.3333, 0.5, 0.3367], ["H", 0.5, 0.8333, 0.3367], ["H", 0.5, 0.3333, 0.3367], ["H", 0.6667, 0.6667, 0.3367], ["H", 0.8333, 0.0, 0.3367], ["H", 0.6667, 0.1667, 0.3367], ["H", 0.8333, 0.5, 0.3367], ["H", 0.0, 0.8333, 0.3367], ["H", 0.0, 0.3333, 0.3367], ["Si", 0.9993, 0.4986, 0.9995], ["Si", 0.1639, 0.8333, 0.0005], ["Si", 0.9985, 0.0001, 0.9998], ["Si", 0.1695, 0.3328, 0.9997], ["Si", 0.3344, 0.666, 0.0014], ["Si", 0.3324, 0.1687, 0.9988], ["Si", 0.5006, 0.4988, 0.001], ["Si", 0.6681, 0.837, 0.001], ["Si", 0.5017, 0.0004, 0.9999], ["Si", 0.6677, 0.3335, 0.9989], ["Si", 0.8351, 0.6676, 0.9993], ["Si", 0.8321, 0.1652, 0.0005], ["C", 0.1661, 0.6663, 0.0131], ["C", 0.3342, 0.0013, 0.0123], ["C", 0.1665, 0.1664, 0.0135], ["C", 0.334, 0.4995, 0.0139], ["C", 0.5002, 0.8342, 0.0142], ["C", 0.5001, 0.3324, 0.0132], ["C", 0.667, 0.6681, 0.0131], ["C", 0.8338, 0.0011, 0.014], ["C", 0.6666, 0.1668, 0.0133], ["C", 0.8343, 0.5, 0.0132], ["C", 0.9996, 0.834, 0.0137], ["C", 0.0008, 0.3324, 0.0124], ["Si", 0.166, 0.6665, 0.0541], ["Si", 0.3337, 0.0007, 0.0537], ["Si", 0.1668, 0.1666, 0.054], ["Si", 0.3334, 0.4995, 0.0544], ["Si", 0.5001, 0.8337, 0.0545], ["Si", 0.4998, 0.3328, 0.0539], ["Si", 0.6667, 0.6669, 0.054], ["Si", 0.8335, 0.0002, 0.0544], ["Si", 0.6664, 0.1666, 0.054], ["Si", 0.8336, 0.5, 0.0538], ["Si", 0.9998, 0.8333, 0.0541], ["Si", 1.0, 0.3328, 0.0538], ["C", 0.1667, 0.5, 0.0677], ["C", 0.3333, 0.8333, 0.0677], ["C", 0.1667, 1.0, 0.0677], ["C", 0.3333, 0.3333, 0.0677], ["C", 0.5, 0.6667, 0.0677], ["C", 0.5, 0.1667, 0.0677], ["C", 0.6667, 0.5, 0.0677], ["C", 0.8333, 0.8333, 0.0677], ["C", 0.6667, 1.0, 0.0677], ["C", 0.8333, 0.3333, 0.0677], ["C", 0.0, 0.6667, 0.0677], ["C", 0.0, 0.1667, 0.0677], ["Si", 0.1667, 0.5, 0.1085], ["Si", 0.3333, 0.8333, 0.1085], ["Si", 0.1667, 1.0, 0.1085], ["Si", 0.3333, 0.3333, 0.1085], ["Si", 0.5, 0.6667, 0.1085], ["Si", 0.5, 0.1667, 0.1085], ["Si", 0.6667, 0.5, 0.1085], ["Si", 0.8333, 0.8333, 0.1085], ["Si", 0.6667, 1.0, 0.1085], ["Si", 0.8333, 0.3333, 0.1085], ["Si", 0.0, 0.6667, 0.1085], ["Si", 0.0, 0.1667, 0.1085], ["C", 0.1667, 0.6667, 0.1221], ["C", 0.3333, 0.0, 0.1221], ["C", 0.1667, 0.1667, 0.1221], ["C", 0.3333, 0.5, 0.1221], ["C", 0.5, 0.8333, 0.1221], ["C", 0.5, 0.3333, 0.1221], ["C", 0.6667, 0.6667, 0.1221], ["C", 0.8333, 0.0, 0.1221], ["C", 0.6667, 0.1667, 0.1221], ["C", 0.8333, 0.5, 0.1221], ["C", 0.0, 0.8333, 0.1221], ["C", 0.0, 0.3333, 0.1221], ["Si", 0.1667, 0.6667, 0.1627], ["Si", 0.3333, 0.0, 0.1627], ["Si", 0.1667, 0.1667, 0.1627], ["Si", 0.3333, 0.5, 0.1627], ["Si", 0.5, 0.8333, 0.1627], ["Si", 0.5, 0.3333, 0.1627], ["Si", 0.6667, 0.6667, 0.1627], ["Si", 0.8333, 0.0, 0.1627], ["Si", 0.6667, 0.1667, 0.1627], ["Si", 0.8333, 0.5, 0.1627], ["Si", 0.0, 0.8333, 0.1627], ["Si", 0.0, 0.3333, 0.1627], ["C", 1.0, 0.5, 0.1761], ["C", 0.1667, 0.8333, 0.1761], ["C", 0.0, 0.0, 0.1761], ["C", 0.1667, 0.3333, 0.1761], ["C", 0.3333, 0.6667, 0.1761], ["C", 0.3333, 0.1667, 0.1761], ["C", 0.5, 0.5, 0.1761], ["C", 0.6667, 0.8333, 0.1761], ["C", 0.5, 1.0, 0.1761], ["C", 0.6667, 0.3333, 0.1761], ["C", 0.8333, 0.6667, 0.1761], ["C", 0.8333, 0.1667, 0.1761], ["Si", 1.0, 0.5, 0.2169], ["Si", 0.1667, 0.8333, 0.2169], ["Si", 0.0, 0.0, 0.2169], ["Si", 0.1667, 0.3333, 0.2169], ["Si", 0.3333, 0.6667, 0.2169], ["Si", 0.3333, 0.1667, 0.2169], ["Si", 0.5, 0.5, 0.2169], ["Si", 0.6667, 0.8333, 0.2169], ["Si", 0.5, 1.0, 0.2169], ["Si", 0.6667, 0.3333, 0.2169], ["Si", 0.8333, 0.6667, 0.2169], ["Si", 0.8333, 0.1667, 0.2169], ["C", 0.1667, 0.6667, 0.2305], ["C", 0.3333, 0.0, 0.2305], ["C", 0.1667, 0.1667, 0.2305], ["C", 0.3333, 0.5, 0.2305], ["C", 0.5, 0.8333, 0.2305], ["C", 0.5, 0.3333, 0.2305], ["C", 0.6667, 0.6667, 0.2305], ["C", 0.8333, 0.0, 0.2305], ["C", 0.6667, 0.1667, 0.2305], ["C", 0.8333, 0.5, 0.2305], ["C", 0.0, 0.8333, 0.2305], ["C", 0.0, 0.3333, 0.2305], ["H", 0.1667, 0.6667, 0.2536], ["H", 0.3333, 0.0, 0.2536], ["H", 0.1667, 0.1667, 0.2536], ["H", 0.3333, 0.5, 0.2536], ["H", 0.5, 0.8333, 0.2536], ["H", 0.5, 0.3333, 0.2536], ["H", 0.6667, 0.6667, 0.2536], ["H", 0.8333, 0.0, 0.2536], ["H", 0.6667, 0.1667, 0.2536], ["H", 0.8333, 0.5, 0.2536], ["H", 0.0, 0.8333, 0.2536], ["H", 0.0, 0.3333, 0.2536], ["Nb", 0.0037, 0.4784, 0.9233], ["O", 0.1879, 0.3383, 0.9644], ["O", 0.6568, 0.3238, 0.6264], ["O", 0.5793, 0.9891, 0.6767], ["Nb", 0.683, 0.0204, 0.9377], ["O", 0.1692, 0.3317, 0.625], ["O", 0.75, 0.8458, 0.8145], ["O", 0.4011, 0.1192, 0.8631], ["In", 0.6999, 0.5041, 0.9385], ["Nb", 0.1494, 0.0089, 0.6475], ["Nb", 0.8255, 0.8282, 0.8886], ["O", 0.692, 0.6904, 0.9153], ["O", 0.8293, 0.2124, 0.7368], ["In", 0.6786, 0.7278, 0.7754], ["In", 0.0104, 0.9375, 0.71], ["O", 0.4925, 0.8287, 0.9169], ["O", 0.4094, 0.5318, 0.8563], ["O", 0.4196, 0.2044, 0.7878], ["Nb", 0.723, 0.7194, 0.6551], ["O", 0.976, 0.54, 0.7022], ["O", 0.0091, 0.8575, 0.8991], ["O", 0.6655, 0.8529, 0.9653], ["O", 0.4561, 0.9435, 0.8104], ["O", 0.7782, 0.9197, 0.7534], ["In", 0.6502, 0.1629, 0.6497], ["O", 0.3488, 0.5068, 0.9153], ["O", 0.9808, 0.3139, 0.9059], ["O", 0.1957, 0.1787, 0.913], ["O", 0.2141, 0.031, 0.738], ["O", 0.508, 0.9926, 0.9638], ["O", 0.8368, 0.6697, 0.9648], ["O", 0.7062, 0.3133, 0.8078], ["In", 0.3148, 0.8156, 0.9408], ["O", 0.1586, 0.4238, 0.6796], ["O", 0.3412, 0.667, 0.9661], ["O", 0.8207, 0.2812, 0.6789], ["O", 0.8281, 0.166, 0.6256], ["O", 0.6008, 0.5252, 0.8079], ["O", 0.0251, 0.5651, 0.808], ["In", 0.2093, 0.9069, 0.8729], ["O", 0.0293, 0.1277, 0.7311], ["O", 0.137, 0.1165, 0.6779], ["In", 0.347, 0.4811, 0.652], ["In", 0.2299, 0.7685, 0.8136], ["O", 0.315, 0.1432, 0.6258], ["O", 0.8149, 0.1495, 0.9646], ["O", 0.7932, 0.9825, 0.9093], ["Nb", 0.9149, 0.365, 0.8076], ["O", 0.9136, 0.9985, 0.8604], ["O", 0.9521, 0.3153, 0.8422], ["O", 0.269, 0.7575, 0.857], ["Nb", 0.9809, 0.6767, 0.7639], ["O", 0.2986, 0.7506, 0.6745], ["O", 0.939, 0.7501, 0.7324], ["In", 0.9683, 0.9239, 0.8211], ["O", 0.1775, 0.7749, 0.7708], ["O", 0.4914, 0.9778, 0.6249], ["O", 0.6384, 0.3304, 0.7208], ["In", 0.1958, 0.295, 0.7077], ["O", 0.0043, 0.9993, 0.6238], ["In", 0.8613, 0.1577, 0.8751], ["Nb", 0.2429, 0.1553, 0.7662], ["O", 0.0595, 0.0813, 0.787], ["O", 0.7599, 0.6951, 0.8582], ["O", 0.6655, 0.088, 0.8505], ["O", 0.8539, 0.4664, 0.7591], ["O", 0.6694, 0.3319, 0.9644], ["O", 0.8421, 0.8716, 0.6777], ["Nb", 0.4712, 0.8208, 0.6566], ["O", 0.7716, 0.0864, 0.7972], ["O", 0.5, 0.7204, 0.8055], ["O", 0.3891, 0.3763, 0.6859], ["O", 0.8341, 0.6927, 0.6252], ["O", 0.0985, 0.8601, 0.6769], ["In", 0.0819, 0.6656, 0.6645], ["O", 0.5009, 0.3576, 0.9174], ["O", 0.3452, 0.6636, 0.6251], ["O", 0.0041, 0.4922, 0.9639], ["In", 0.5179, 0.672, 0.9412], ["O", 0.3218, 0.1731, 0.9632], ["Nb", 0.5742, 0.6373, 0.8356], ["O", 0.6549, 0.8293, 0.626], ["In", 0.9955, 0.3209, 0.6503], ["O", 0.7149, 0.5732, 0.6772], ["O", 0.0107, 0.5083, 0.6289], ["O", 0.5276, 0.6858, 0.672], ["In", 0.4864, 0.1707, 0.9044], ["O", 0.4993, 0.4944, 0.965], ["In", 0.128, 0.9847, 0.9386], ["Nb", 0.826, 0.3653, 0.7158], ["O", 0.9888, 0.9999, 0.9652], ["O", 0.1417, 0.9002, 0.8311], ["In", 0.5688, 0.4764, 0.7092], ["O", 0.6163, 0.551, 0.75], ["O", 0.3072, 0.3286, 0.7475], ["O", 0.6588, 0.142, 0.9124], ["O", 0.0112, 0.3124, 0.7808], ["In", 0.6271, 0.396, 0.7759], ["Nb", 0.8936, 0.1157, 0.7621], ["In", 0.3664, 0.6701, 0.8823], ["O", 0.8547, 0.4987, 0.9107], ["In", 0.5113, 0.152, 0.8259], ["O", 0.1575, 0.8397, 0.6257], ["Nb", 0.626, 0.9375, 0.8235], ["Nb", 0.3131, 0.3337, 0.9345], ["O", 0.8926, 0.7388, 0.79], ["O", 0.5891, 0.8146, 0.8584], ["O", 0.2985, 0.9717, 0.9143], ["O", 0.1613, 0.8349, 0.9648], ["O", 0.5173, 0.5171, 0.6255], ["O", 0.1778, 0.6428, 0.9109]]}, "definitions": "The barrier for holes is the channel's valence edge less the insulator's, and that for electrons is the insulator's conduction edge less the channel's. By our own rule, the glass's valence edge passes over one filled level for every 20 anions, which in oxides usually puts it 0.2 to 0.7 eV under the highest, and with nitrogen can put it further. Its conduction edge passes over up to as many empty levels that are spread over fewer than ten atoms.", "run_times": ["r²SCAN and HSE06 on the channel's crystal (8 atoms): 8 s on 16 vCPUs (Intel Xeon).", "melt, quench and vibrations of the glass with PET-MAD, 6 runs (110 atoms): 2,254 to 3,776 s each on 4 vCPUs (AMD EPYC).", "r²SCAN relaxation of the glass in the DFT code, 6 runs (110 atoms): 242 to 1,041 s each on 16 vCPUs (Intel Xeon).", "levels of the glass in the DFT code, once with HSE06 and twice with dielectric-dependent PBE0, 6 runs (110 atoms): 307 to 687 s each on 16 vCPUs (AMD EPYC, Intel Xeon).", "melt and quench of the insulator on the channel with PET-MAD, 10 runs (279 atoms): 1,033 to 1,771 s each on 16 vCPUs (AMD EPYC, Intel Xeon).", "r²SCAN relaxation of the stack in the DFT code, 10 runs (375 atoms): 242 to 481 s each on 16 vCPUs (Intel Xeon)."]}